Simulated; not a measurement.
{"formula": "ScAgAl", "space_group": "P-6m2", "property": "Bader charges", "method": {"name": "r²SCAN, with Bader's analysis of the density", "program": "our DFT code", "known_error": "In our tests on over 100 crystals, our DFT code's and VASP's mean charges of an element differed by 0.01 e in the median, and by about 0.3 e at most, in perchlorates, where our DFT code's match a calculation with all the electrons."}, "notes": ["A Bader charge is not an oxidation state: in a salt it's usually smaller, and in an alloy it also counts how the atoms share the space.", "Our own script averages the atoms' charges, and gives any maximum of the density on a bond between two like atoms of a non-metal or metalloid to those atoms.", "Electrons between the atoms, as in an electride, count as an atom's unless the density has a maximum there."], "caution": "The crystal's structure or ground state is in some doubt; see the notes after the results.", "values": {"mean_charges_e": {"Sc": 1.5, "Ag": -1.77, "Al": 0.27}, "mean_basin_volumes_Å3": {"Sc": 12.1, "Ag": 27.2, "Al": 17.0}}, "structure": {"cell": {"a": 4.52, "c": 3.183}, "sites": [["Sc", "1a", 0, 0, 0], ["Ag", "1d", "1/3", "2/3", 0.5], ["Al", "1f", "2/3", "1/3", 0.5]], "relaxed_in": "r²SCAN", "starting_structure": "a calculated one from the Alexandria database"}, "ground_state": {"method": "r²SCAN", "program": "our DFT code", "energy_above_hull_meV_per_atom": 23, "magnetic_order": "ferromagnetic"}, "notes_on_the_results": {"notes": ["The remaining notes are on the crystal's structure and ground state.", "Learned potentials relaxed some other structures of this formula and put them higher, and DFT didn't calculate them, so one may still be lower.", "DFT often gives a metal weak moments that the real one lacks, so this one's may not be real."]}, "run_times": {"this_property": ["Our DFT code, r²SCAN single point with Bader charges (3 atoms, 4,725 k-points, spin-polarised): 79 s on 4 vCPUs (AMD EPYC)."]}}